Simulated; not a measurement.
{"step": "IrCl(CO)3* + SiH3* → Ir(CO)3* + SiH3Cl*", "face": "Ir(111)", "about": "Part of a network of reactions for the thermal atomic layer deposition of Ir on itself. The slab was cut from the crystal at rev-vdW-DF2's lattice (a = 3.859 Å), and is 11.1 Å thick, with its lowest 67% of atoms held. In rev-vdW-DF2's tests of this slab with Cl, CO and an adatom, a finer k-mesh than the energies' moved an energy of adsorption by up to 0.02 eV (1.0%), a wider cell (where the site was the same) by 0.05 eV (2.3%), and more held layers by 0.06 eV (2.9%), where the percentages are of those energies' mean size.", "method": "Plane-wave PAW DFT in our DFT code. rev-vdW-DF2 made the structures and vibrations, from starts that learned potentials proposed, and r²SCAN+rVV10, optB88-vdW and RPBE are single points on those structures. optB88-vdW is close kin to rev-vdW-DF2, so their agreement shows little, and RPBE has no dispersion, so it binds large fragments too weakly. A star marks what is adsorbed. Each fragment is alone in its cell on a clean face, where a film that grows is crowded and rough. Energies are electronic, with no zero-point energy unless they say so. The slab is Ir96, with its lowest 64 atoms held, in a cell of 1.03 nm² by 30 Å, with a dipole correction. Its k-mesh is 2×2 shifted for structures and 3×3 shifted for energies, which are extrapolated from a Gaussian smearing of 0.2 eV. Each energy had a search for lower electronic states. rev-vdW-DF2's also tested for a magnet, and the other methods have spin only where it found one. Reactants and products are each at their lowest found, and apart, from runs that aren't among those timed here. For a metal complex that any cycle doses, a whole silane, H2, O2, O3 and N2O, that is only among the forms in which it lands from the gas.", "search": "The learned potential PET-MAD began 36 scans and 80 guesses with the bonds half made, and refined the lowest.", "known_errors": ["Against 9 binding energies of H, O and small molecules on Ru, Rh and Ir, derived from measurements, the mean absolute error was 0.33 eV (29% of the mean size) in rev-vdW-DF2, 0.49 (43%) in r²SCAN+rVV10, 0.33 (29%) in optB88-vdW and 0.29 (25%) in RPBE. In rev-vdW-DF2, all of them were too strong. RPBE's error is mostly that of NH₃ and two alkanes, which it binds too weakly or not at all. In rev-vdW-DF2, 7 differences between them of over 0.2 eV (0.61 on average) were 25% off, and 100% had the right sign. So rev-vdW-DF2 missed our pass mark (0.2 eV and 25%, with differences under 50% off and 85% right in sign). Trends between faces are barely tested. No measured case had a halogen, a precursor or a large ligand, or was on Mo or a compound.", "In all 26 whole reactions that were checked against tabulated enthalpies (of metal halides, carbonyls and RuO₄), all four methods put the way from the gaseous precursor to the film too far uphill, by a mean 1.6 to 1.9 eV a molecule (47% to 57% of the mean size). Their spread doesn't show this error, and how it's shared among the steps is unknown.", "A random 162 steps were searched again on PET-MAD alone, about three times as hard and from another seed. In rev-vdW-DF2 its top was over 0.1 eV lower (about 14% of a typical barrier) in 24, and that much higher in 11. Only 10 of the lower ones were converged saddles that lead to the products, and those were at most 0.5 eV lower.", "As a test of the program alone, VASP made r²SCAN+rVV10 single points on the same structures for 1099 steps of smaller fragments without spin. Its barriers differed from our DFT code's by a mean 0.004 eV (0.6% of their mean size), and by at most 0.03."], "outcome": "Its barrier is unknown, which doesn't show that the step is slow. The search with the potential found no path from these reactants to these products.", "reaction_energy_eV": {"rev-vdW-DF2": 0.7, "r²SCAN+rVV10": 0.92, "optB88-vdW": 0.62, "RPBE": 0.28, "range": "0.64 eV, 102% of their mean size (0.30 eV without RPBE)", "signs": "agree"}, "notes": ["SiH3Cl* is taken as it lands from the gas, with no full bond from its Si to the slab. A form with one may be much lower, and may be the one in which it lands on another face."], "run_times": ["a search for a fragment's poses with the learned potential PET-MAD (104 atoms): 757 s on 16 vCPUs (AMD EPYC).", "a search for a step's saddles with the learned potential PET-MAD (108 atoms): 1,915 s on 16 vCPUs (Intel Xeon)."]}